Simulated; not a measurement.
{"formula": "K4ZnBi2", "space_group": "C222_1", "property": "infrared spectrum", "method": {"name": "r²SCAN+rVV10, from the harmonic vibrations at Γ and the Born charges, with the response to a field in r²SCAN", "program": "dft", "known_error": "In our tests of r²SCAN on 200 measured infrared and Raman lines of 41 crystals, half of the frequencies were within 1.6% and nine in ten within 7%, soft ones worst, but no intensity was compared with a measurement."}, "notes": ["By symmetry, the optical modes are 9A, seen in Raman spectra alone; and 11B1 + 9B2 + 10B3, seen in both Raman and infrared spectra.", "Only a few kinds of bond are examined in naming a mode's motion, so it may also stretch others.", "The lines are at their harmonic, transverse frequencies. Stability away from Γ wasn't calculated. Intensities are areas, averaged over directions and for a mole of the formula as it's written. A relative one has the largest as 100, and is null where symmetry forbids the line. Brackets give the direction of the field that is absorbed. Only the main shares of the kinetic energy are given.", "The remaining notes are on the crystal's structure and ground state.", "The ground state's two gaps alone don't show whether spin–orbit coupling has inverted the bands.", "Without spin–orbit coupling, the gap in r²SCAN+rVV10 of a compound of Pb, Bi or Po can be far wider than the real one, as it is in PbTe and Bi₂Te₃.", "With spin–orbit coupling a gap in r²SCAN+rVV10 is usually too narrow, unless the bands are inverted, so it needn't be nearer the real one than the gap without."], "caution": "Some of these results are doubtful; see the notes after them.", "structure": {"cell": {"a": 6.237, "b": 10.455, "c": 17.098}, "sites": [["K", "4a", 0.1148, 0, 0], ["K", "4b", 0, -0.0011, 0.25], ["K", "8c", 0.1035, 0.3352, 0.8954], ["Zn", "4b", 0, 0.3353, 0.25], ["Bi", "8c", 0.1127, 0.326, 0.107]], "relaxed_in": "r²SCAN+rVV10", "starting_structure": "a measured one from the Crystallography Open Database"}, "values": {"infrared_active_lines": 30, "strongest_line_cm-1": 254, "its_intensity_km_per_mol": 155, "total_intensity_km_per_mol": 602, "highest_polar_longitudinal_frequency_cm-1": 261, "lines": [{"frequency_cm-1": 7, "symmetry": "B1 (∥ c)", "relative_intensity": 0, "raman_active": true, "kinetic_energy": "Bi 80%, K 20%"}, {"frequency_cm-1": 18, "symmetry": "A", "relative_intensity": null, "raman_active": true, "kinetic_energy": "Bi 79%, K 21%"}, {"frequency_cm-1": 24, "symmetry": "B1 (∥ c)", "relative_intensity": 0, "raman_active": true, "kinetic_energy": "Bi 74%, K 16%"}, {"frequency_cm-1": 26, "symmetry": "B3 (∥ a)", "relative_intensity": 0, "raman_active": true, "kinetic_energy": "Bi 89%"}, {"frequency_cm-1": 26, "symmetry": "A", "relative_intensity": null, "raman_active": true, "kinetic_energy": "Bi 73%, K 17%"}, {"frequency_cm-1": 28, "symmetry": "B2 (∥ b)", "relative_intensity": 0, "raman_active": true, "kinetic_energy": "Bi 89%"}, {"frequency_cm-1": 34, "symmetry": "B1 (∥ c)", "relative_intensity": 33, "raman_active": true, "kinetic_energy": "K 78%"}, {"frequency_cm-1": 35, "symmetry": "B3 (∥ a)", "relative_intensity": 0, "raman_active": true, "kinetic_energy": "Bi 81%"}, {"frequency_cm-1": 48, "symmetry": "B3 (∥ a)", "relative_intensity": 1, "raman_active": true, "kinetic_energy": "K 64%, Zn 28%"}, {"frequency_cm-1": 58, "symmetry": "B2 (∥ b)", "relative_intensity": 0, "raman_active": true, "kinetic_energy": "Zn 45%, K 43%"}, {"frequency_cm-1": 60, "symmetry": "A", "relative_intensity": null, "raman_active": true, "kinetic_energy": "Zn 43%, K 40%, Bi 18%"}, {"frequency_cm-1": 61, "symmetry": "B1 (∥ c)", "relative_intensity": 53, "raman_active": true, "kinetic_energy": "K 60%, Zn 20%, Bi 20%"}, {"frequency_cm-1": 67, "symmetry": "B3 (∥ a)", "relative_intensity": 14, "raman_active": true, "kinetic_energy": "K 91%"}, {"frequency_cm-1": 72, "symmetry": "A", "relative_intensity": null, "raman_active": true, "kinetic_energy": "K 84%"}, {"frequency_cm-1": 73, "symmetry": "B3 (∥ a)", "relative_intensity": 32, "raman_active": true, "kinetic_energy": "K 90%"}, {"frequency_cm-1": 76, "symmetry": "B2 (∥ b)", "relative_intensity": 2, "raman_active": true, "kinetic_energy": "K 87%"}, {"frequency_cm-1": 78, "symmetry": "A", "relative_intensity": null, "raman_active": true, "kinetic_energy": "K 95%"}, {"frequency_cm-1": 79, "symmetry": "B1 (∥ c)", "relative_intensity": 4, "raman_active": true, "kinetic_energy": "K 86%"}, {"frequency_cm-1": 81, "symmetry": "B2 (∥ b)", "relative_intensity": 29, "raman_active": true, "kinetic_energy": "K 84%, Bi 16%"}, {"frequency_cm-1": 86, "symmetry": "B1 (∥ c)", "relative_intensity": 0, "raman_active": true, "kinetic_energy": "K 72%, Zn 15%"}, {"frequency_cm-1": 88, "symmetry": "B3 (∥ a)", "relative_intensity": 0, "raman_active": true, "kinetic_energy": "K 49%, Zn 40%"}, {"frequency_cm-1": 89, "symmetry": "B2 (∥ b)", "relative_intensity": 24, "raman_active": true, "kinetic_energy": "K 85%, Bi 15%"}, {"frequency_cm-1": 97, "symmetry": "B1 (∥ c)", "relative_intensity": 13, "raman_active": true, "kinetic_energy": "K 68%, Zn 31%"}, {"frequency_cm-1": 100, "symmetry": "A", "relative_intensity": null, "raman_active": true, "kinetic_energy": "K 57%, Zn 41%"}, {"frequency_cm-1": 100, "symmetry": "B2 (∥ b)", "relative_intensity": 23, "raman_active": true, "kinetic_energy": "K 57%, Zn 42%"}, {"frequency_cm-1": 104, "symmetry": "B3 (∥ a)", "relative_intensity": 31, "raman_active": true, "kinetic_energy": "K 82%, Zn 15%"}, {"frequency_cm-1": 106, "symmetry": "B1 (∥ c)", "relative_intensity": 5, "raman_active": true, "kinetic_energy": "K 91%"}, {"frequency_cm-1": 109, "symmetry": "A", "relative_intensity": null, "raman_active": true, "kinetic_energy": "Bi 88%"}, {"frequency_cm-1": 115, "symmetry": "B2 (∥ b)", "relative_intensity": 3, "raman_active": true, "kinetic_energy": "Bi 56%, K 44%"}, {"frequency_cm-1": 119, "symmetry": "B1 (∥ c)", "relative_intensity": 0, "raman_active": true, "kinetic_energy": "K 92%"}, {"frequency_cm-1": 119, "symmetry": "B3 (∥ a)", "relative_intensity": 7, "raman_active": true, "kinetic_energy": "K 91%"}, {"frequency_cm-1": 119, "symmetry": "A", "relative_intensity": null, "raman_active": true, "kinetic_energy": "K 89%"}, {"frequency_cm-1": 121, "symmetry": "B2 (∥ b)", "relative_intensity": 4, "raman_active": true, "kinetic_energy": "K 77%, Bi 22%"}, {"frequency_cm-1": 132, "symmetry": "B2 (∥ b)", "relative_intensity": 3, "raman_active": true, "kinetic_energy": "K 89%"}, {"frequency_cm-1": 132, "symmetry": "B1 (∥ c)", "relative_intensity": 0, "raman_active": true, "kinetic_energy": "K 92%"}, {"frequency_cm-1": 132, "symmetry": "B3 (∥ a)", "relative_intensity": 5, "raman_active": true, "kinetic_energy": "K 93%"}, {"frequency_cm-1": 133, "symmetry": "A", "relative_intensity": null, "raman_active": true, "kinetic_energy": "K 87%"}, {"frequency_cm-1": 254, "symmetry": "B1 (∥ c)", "relative_intensity": 100, "raman_active": true, "kinetic_energy": "Zn 86%", "motion": "stretches Zn–Bi"}, {"frequency_cm-1": 261, "symmetry": "B3 (∥ a)", "relative_intensity": 3, "raman_active": true, "kinetic_energy": "Zn 84%, Bi 15%", "motion": "stretches Zn–Bi"}]}, "ground_state": {"method": "r²SCAN+rVV10", "program": "dft", "energy_above_hull_meV_per_atom": 0, "magnetic_order": "none"}, "notes_on_the_results": {"notes": ["The Born charges, as means over directions and each element's atoms, are 1.03 for K, 0.32 for Zn and −2.22 for Bi. A line's dipole needn't follow from the mean Born charges, since their principal values run from 0.69 to 1.29 for K, from −0.79 to 2.50 for Zn and from −3.38 to −1.60 for Bi.", "The polar mode at 7 cm⁻¹ is so soft that a small error in the forces would move it far.", "The lowest vibration at Γ, at 7 cm⁻¹, is too near zero to tell whether the crystal would distort.", "The stiffness against its softest strain is too small, or too uncertain, to tell whether the structure is mechanically stable.", "Spin–orbit coupling may invert the bands, and these values, which leave it out, could then be far off."]}, "run_times": {"this_property": ["r²SCAN+rVV10 finite-difference Γ-point phonons with their ground state, 2 runs (14 atoms): 4.1 min (42 k-points) and 9.6 min (192 k-points) on 16 vCPUs (Intel Xeon).", "r²SCAN DFPT permittivity and Born charges with their ground state (14 atoms, 42 k-points, 168-point k-mesh for the density and further k-points of its own for the field's response): 2.1 min on 16 vCPUs (AMD EPYC).", "Together these used 4.2 vCPU-hours."]}}